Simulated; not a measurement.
{"formula": "Ni6AlGe", "space_group": "P4/mmm", "property": "relaxed structure and formation energy", "method": {"name": "r²SCAN", "program": "dft", "known_error": "On magnetic metals in our tests, it missed measured formation enthalpies by 0.08 eV per atom and volumes by 2% on average. Its competing phases and elements may have used any of our builds. Put on one zero, their energies agreed within 0.13 meV per atom in nine of ten, but about one magnetic run in fifty ended in another state."}, "notes": ["A learned potential took the relaxation's first steps, and DFT finished it. No distortion of lower symmetry was looked for, except any that an order of spins or orbitals brings, so the crystal may be unstable against one.", "The hull is built from a list of measured and predicted phases of these elements, in the same method. Most of those were relaxed by a learned potential and then loosely by DFT, which in a few left the potential's cell as it was.", "In our tests the cohesive energies of 22 transition metals missed by 0.4 eV per atom on average, and a compound carries its elements' errors in proportion.", "The states at the Fermi level are averaged over about 0.1 eV.", "A label such as Ni1 counts that element's sites, in the structure's order.", "The formation energy is relative to ferromagnetic fcc Ni, fcc Al and diamond Ge."], "caution": "Some of these results are doubtful; see the notes after them.", "values": {"formation_energy_eV_per_atom": -0.332, "energy_above_hull_meV_per_atom": 2, "cohesive_energy_eV_per_atom": 4.76, "band_gap_eV": 0.0, "states_at_fermi_level_per_eV_per_atom": 0.66, "unenhanced_sommerfeld_coefficient_mJ_per_K2_per_mol_of_atoms": 1.57, "density_g_per_cm3": 8.53, "volume_Å3_per_atom": 10.99, "magnetic_order": "ferromagnetic", "kind_of_order_is_decided_in_this_method": true, "net_moment_μB_per_formula_unit": 1.25, "dimensions_of_bonding": 3, "is_polar": false, "nearest_neighbours_Å": {"Ni–Al": 2.49, "Ni–Ni": 2.49, "Ni–Ge": 2.5}, "neighbours": {"Ni1": "8 Ni at 2.50 Å, 2 Al at 2.50 Å and 2 Ge at 2.50 Å [cuboctahedron]", "Ni2": "8 Ni (2 at 2.49 and 6 at 2.50 Å), 2 Al at 2.49 Å and 2 Ge at 2.50 Å [cuboctahedron]", "Al": "12 Ni (8 at 2.49 and 4 at 2.50 Å) [cuboctahedron]", "Ge": "12 Ni at 2.50 Å [cuboctahedron]"}, "shortest_distances_of_other_pairs_Å": {"Al–Al": 3.53, "Ge–Ge": 3.53, "Al–Ge": 3.53}, "lowest_mixture_of_other_formulas": [{"formula": "Ni9AlGe2", "space_group": "P4/mmm", "share_of_atoms": 0.75, "formation_energy_eV_per_atom": -0.305, "structure_is_from": "Alexandria"}, {"formula": "Ni3Al", "space_group": "Pm-3m", "share_of_atoms": 0.25, "formation_energy_eV_per_atom": -0.424, "structure_is_from": "the Materials Project"}], "energy_above_that_mixture_meV_per_atom": 2}, "structure": {"cell": {"a": 4.991, "c": 3.529}, "sites": [["Ni", "2e", 0, 0.5, 0.5], ["Ni", "4j", 0.2496, 0.2496, 0], ["Al", "1b", 0, 0, 0.5], ["Ge", "1d", 0.5, 0.5, 0.5]], "relaxed_in": "r²SCAN", "before_relaxation": {"source": "a calculated one from the Alexandria database", "space_group": "P4/mmm", "cell": {"a": 5.047, "c": 3.573}, "sites": [["Ni", "2e", 0, 0.5, 0.5], ["Ni", "4j", 0.2494, 0.2494, 0], ["Al", "1b", 0, 0, 0.5], ["Ge", "1d", 0.5, 0.5, 0.5]]}}, "notes_on_the_results": {"notes": ["Another structure of this formula, one from the Materials Project in space group P4/mmm too, lies 3 meV per atom below the crystal, which counts as a tie, and has nearly the same volume.", "DFT often gives a metal weak moments that the real one lacks, so this one's may not be real."]}, "run_times": {"relaxation_and_ground_state": ["The learned potential PET-OMat, first guess at the structure, which DFT may not use (8 atoms): 7 s on 4 vCPUs (Intel Xeon).", "r²SCAN single point, 14 runs: from 7 s (8 atoms, 350 k-points, light settings) to 45 s (16 atoms, 192 k-points, spin-polarised, light settings) on 4 vCPUs (AMD EPYC), summing to 4.9 min.", "r²SCAN single point, 6 runs (16 atoms, spin-polarised, light settings): from 9 s (192 k-points) to 19 s (180 k-points) on 16 vCPUs (AMD EPYC), summing to 75 s.", "r²SCAN relaxation (8 atoms, 432 k-points, spin-polarised, 5 steps): 9 s on 16 vCPUs (AMD EPYC).", "r²SCAN single point with band energies (8 atoms, 980 k-points, bands at 249 k-points, spin-polarised): 16 s on 16 vCPUs (AMD EPYC).", "Together these used 47 vCPU-minutes."]}}